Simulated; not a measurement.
{"formula": "SrIrGa3", "space_group": "Cmcm", "property": "electric field gradients and quadrupole couplings", "method": {"name": "r²SCAN", "program": "dft", "known_error": "These runs use's own PAW data, which differ from the ground state's."}, "notes": ["The gradients are for atoms at rest. Vzz is the tensor's principal value of largest size. A coupling is the size of eQVzz/h, for the isotope's tabulated quadrupole moment Q (Stone, IAEA, INDC(NDS)-0833, 2021). A site's number counts its element's sites in the structure's order.", "Spin–orbit coupling is left out, which can move the gradients at and beside Ir. In our tests it moved some heavy elements' by next to nothing, and Bi's in Bi₂Se₃ by over half."], "caution": "Some of these results are doubtful; see the notes after them.", "structure": {"cell": {"a": 6.309, "b": 10.355, "c": 6.12}, "sites": [["Sr", "4c", 0, 0.2425, 0.25], ["Ir", "4c", 0, 0.8955, 0.25], ["Ga", "4c", 0, 0.6621, 0.25], ["Ga", "8e", 0.2658, 0, 0]], "relaxed_in": "r²SCAN", "starting_structure": "a calculated one from the Alexandria database"}, "values": {"sites": {"Sr": {"Vzz_1e21_V_per_m2": 1.91, "asymmetry": 0.7, "isotope": "87Sr", "quadrupole_coupling_size_MHz": 14.1, "highest_NQR_line_MHz": 2.26}, "Ir": {"Vzz_1e21_V_per_m2": -9.3, "asymmetry": 0.78, "Vzz_axis": "along a", "isotope": "191Ir", "quadrupole_coupling_size_MHz": 184, "highest_NQR_line_MHz": 101}, "Ga1": {"Vzz_1e21_V_per_m2": -7.16, "asymmetry": 0.58, "isotope": "69Ga", "quadrupole_coupling_size_MHz": 29.6, "highest_NQR_line_MHz": 15.6}, "Ga2": {"Vzz_1e21_V_per_m2": 4.34, "asymmetry": 0.83, "isotope": "69Ga", "quadrupole_coupling_size_MHz": 18.0, "highest_NQR_line_MHz": 9.96}}}, "ground_state": {"method": "r²SCAN", "program": "dft", "energy_above_hull_meV_per_atom": 22, "magnetic_order": "none"}, "notes_on_the_results": {"notes": ["By Löwdin's projections in the DFT code, Ir's d orbitals hold 8.14 electrons, and dxy + dx²−y² − (dxz + dyz)/2 − dz² is +0.14, with z along the axis of Vzz. These counts move charge from anions to cations, so they compare only between sites with like neighbours, and to about 0.03 electron. A positive imbalance makes Vzz more positive, but uneven p orbitals, which aren't counted, often outweigh it.", "The gradient at Ir is less sure than the known error says.", "At Sr, Ga1 and Ga2, a coarser mesh of k-points may change the gradient by up to a quarter, or by 0.04 × 10²¹ V/m² where it is small.", "Where the asymmetry is near 1, Vzz's sign and axis say little."]}, "run_times": {"this_property": ["r²SCAN single point with electric field gradients (10 atoms, 2,000 k-points): 1.7 min on 4 vCPUs (Intel Xeon).", "r²SCAN single point with electric field gradients on a coarser k-mesh as a check (10 atoms, 972 k-points): 56 s on 4 vCPUs (Intel Xeon).", "r²SCAN single point (10 atoms, 448 k-points): 37 s on 4 vCPUs (AMD EPYC).", "Together these used 13 vCPU-minutes."]}}